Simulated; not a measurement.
{"formula": "VFe3Ni12", "space_group": "P4/mmm", "property": "relaxed structure and formation energy", "method": {"name": "r²SCAN", "program": "dft", "known_error": "On magnetic metals in our tests, it missed measured formation enthalpies by 0.08 eV per atom and volumes by 2% on average. Its competing phases and elements may have used any of our builds. Put on one zero, their energies agreed within 0.13 meV per atom in nine of ten, but about one magnetic run in fifty ended in another state."}, "notes": ["A learned potential took the relaxation's first steps, and DFT finished it. No distortion of lower symmetry was looked for, except any that an order of spins or orbitals brings, so the crystal may be unstable against one.", "The hull is built from a list of measured and predicted phases of these elements, in the same method. Most of those were relaxed by a learned potential and then loosely by DFT, which in a few left the potential's cell as it was.", "In our tests the cohesive energies of 22 transition metals missed by 0.4 eV per atom on average, and a compound carries its elements' errors in proportion.", "The states at the Fermi level are averaged over about 0.1 eV.", "A label such as Fe1 counts that element's sites, in the structure's order.", "The formation energy is relative to bcc V, ferromagnetic bcc Fe and ferromagnetic fcc Ni.", "Our list of phases has no other structure of this formula, so none was compared.", "r²SCAN puts the magnetic metals Cr, Fe and Co too low in energy beside many of their compounds, so one that has been made can seem unstable, most of all where that element is among its competing phases. In our tests, the formation energies of CoSb, Co₂P, Zr₂Co, HfCo₂, FeGe, FeSi and Cr₃Si lay about 0.1 to 0.2 eV per atom above measured ones, but those of Pt's alloys with Cr or Fe (CrPt₃, FePt, FePt₃ and Fe₃Pt) lay about as far below.", "r²SCAN can give a metal moments that are too large, or that the real one lacks, and can choose the wrong order."], "caution": "Some of these results are doubtful; see the notes after them.", "structure": {"cell": {"a": 3.514, "c": 14.075}, "sites": [["V", "1a", 0, 0, 0], ["Fe", "1b", 0, 0, 0.5], ["Fe", "2g", 0, 0, 0.2516], ["Ni", "1c", 0.5, 0.5, 0], ["Ni", "1d", 0.5, 0.5, 0.5], ["Ni", "2h", 0.5, 0.5, 0.2496], ["Ni", "4i", 0, 0.5, 0.1242], ["Ni", "4i", 0, 0.5, 0.3751]], "relaxed_in": "r²SCAN", "before_relaxation": {"source": "a calculated one from the Alexandria database", "space_group": "P4/mmm", "cell": {"a": 3.546, "c": 14.21}, "sites": [["V", "1a", 0, 0, 0], ["Fe", "1b", 0, 0, 0.5], ["Fe", "2g", 0, 0, 0.2522], ["Ni", "1c", 0.5, 0.5, 0], ["Ni", "1d", 0.5, 0.5, 0.5], ["Ni", "2h", 0.5, 0.5, 0.2497], ["Ni", "4i", 0, 0.5, 0.1242], ["Ni", "4i", 0, 0.5, 0.3751]]}}, "values": {"formation_energy_eV_per_atom": -0.139, "energy_above_hull_meV_per_atom": 15, "cohesive_energy_eV_per_atom": 4.8, "band_gap_eV": 0.0, "states_at_fermi_level_per_eV_per_atom": 0.58, "unenhanced_sommerfeld_coefficient_mJ_per_K2_per_mol_of_atoms": 1.36, "density_g_per_cm3": 8.82, "volume_Å3_per_atom": 10.86, "magnetic_order": "antiferromagnetic", "kind_of_order_is_decided_in_this_method": false, "net_moment_μB_per_formula_unit": 0.0, "dimensions_of_bonding": 3, "is_polar": false, "nearest_neighbours_Å": {"Fe–Ni": 2.47, "Ni–Ni": 2.48, "V–Ni": 2.48}, "neighbours": {"V": "12 Ni at 2.48 Å [cuboctahedron]", "Fe1 and Fe2": "12 Ni at 2.47 to 2.51 Å [cuboctahedron]", "Ni1": "8 Ni at 2.48 Å and 4 V at 2.48 Å [cuboctahedron]", "Ni2, Ni3 and Ni5": "4 Fe at 2.47 to 2.49 Å and 8 Ni at 2.48 to 2.49 Å [cuboctahedron]", "Ni4": "2 V at 2.48 Å, 8 Ni (6 at 2.48 and 2 at 2.49 Å) and 2 Fe at 2.51 Å [cuboctahedron]"}, "shortest_distances_of_other_pairs_Å": {"Fe–Fe": 3.5, "V–V": 3.51, "V–Fe": 3.54}, "lowest_mixture_of_other_formulas": [{"formula": "FeNi3", "space_group": "Pm-3m", "share_of_atoms": 0.75, "formation_energy_eV_per_atom": -0.13, "structure_is_from": "the Materials Project"}, {"formula": "VNi3", "space_group": "I4/mmm", "share_of_atoms": 0.25, "formation_energy_eV_per_atom": -0.223, "structure_is_from": "the Materials Project"}], "energy_above_that_mixture_meV_per_atom": 15}, "notes_on_the_results": {"notes": ["The relaxed crystal is itself among the listed phases, one from Alexandria.", "The magnetic order is undecided, since the lowest states are too close to rank with confidence."]}, "run_times": {"relaxation_and_ground_state": ["The learned potential PET-OMat, first guess at the structure, which DFT may not use (16 atoms): 8 s on 4 vCPUs (AMD EPYC).", "r²SCAN single point, 8 runs (16 atoms): from 24 s (196 k-points, light settings) to 62 s (196 k-points, spin-polarised, light settings) on 4 vCPUs (Intel Xeon), summing to 6.6 min.", "r²SCAN single point, 15 runs (spin-polarised): from 16 s (32 atoms, 100 k-points, light settings) to 3.2 min (32 atoms, 128 k-points, light settings) on 16 vCPUs, summing to 14 min.", "r²SCAN relaxation, 2 runs (spin-polarised): 39 s (16 atoms, 256 k-points, 6 steps) and 4.2 min (32 atoms, 784 k-points, 5 steps) on 16 vCPUs (Intel Xeon).", "r²SCAN single point with band energies (32 atoms, 784 k-points, bands at 96 k-points, spin-polarised): 2.3 min on 16 vCPUs (AMD EPYC).", "Together these used 6.2 vCPU-hours."]}}